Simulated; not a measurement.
{"formula": "Li5ScPd6", "space_group": "Cmmm", "property": "Bader charges", "method": {"name": "r²SCAN, with Bader's analysis of the density", "program": "our DFT code", "known_error": "In our tests on over 100 crystals, our DFT code's and VASP's mean charges of an element differed by 0.01 e in the median, and by about 0.3 e at most, in perchlorates, where our DFT code's match a calculation with all the electrons."}, "notes": ["Sites are numbered by element in the order of the structure's list, and are given only where an element's atoms differ by 0.05 e or more.", "A Bader charge is not an oxidation state: in a salt it's usually smaller, and in an alloy it also counts how the atoms share the space.", "Our own script averages the atoms' charges, and gives any maximum of the density on a bond between two like atoms of a non-metal or metalloid to those atoms.", "Electrons between the atoms, as in an electride, count as an atom's unless the density has a maximum there."], "structure": {"cell": {"a": 4.274, "b": 12.71, "c": 6.11}, "sites": [["Li", "2a", 0, 0, 0], ["Li", "4i", 0, 0.333, 0], ["Li", "4j", 0, 0.3302, 0.5], ["Sc", "2d", 0, 0, 0.5], ["Pd", "4l", 0, 0.5, 0.2382], ["Pd", "8n", 0, 0.169, 0.2447]], "relaxed_in": "r²SCAN", "starting_structure": "a calculated one from the Alexandria database"}, "values": {"mean_charges_e": {"Li": 0.85, "Sc": 1.58, "Pd": -0.97}, "charges_of_unlike_sites_e": {"Pd1": -1.01, "Pd2": -0.95}, "mean_basin_volumes_Å3": {"Li": 3.0, "Sc": 10.0, "Pd": 23.5}}, "ground_state": {"method": "r²SCAN", "program": "our DFT code", "energy_above_hull_meV_per_atom": 0, "magnetic_order": "none"}, "run_times": {"this_property": ["Our DFT code, r²SCAN single point with Bader charges (12 atoms, 540 k-points): 12 s on 4 vCPUs (AMD EPYC)."]}}